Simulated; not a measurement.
{"formula": "W2Ir9Pd", "space_group": "P4/mmm", "property": "electric field gradients and quadrupole couplings", "method": {"name": "r²SCAN", "program": "dft", "known_error": "In our tests on 74 crystals, 83 quadrupole couplings of various elements lay typically 10% from the measured ones, and within 25% four times in five, though small ones can be far off."}, "notes": ["Spin–orbit coupling is left out, which can move the gradients at and beside W and Ir. In our tests it moved some heavy elements' by next to nothing, and Bi's in Bi₂Se₃ by over half."], "caution": "Some of these results are doubtful; see the notes after them.", "structure": {"cell": {"a": 3.872, "c": 11.573}, "sites": [["W", "2g", 0, 0, 0.3268], ["Ir", "1c", 0.5, 0.5, 0], ["Ir", "2e", 0, 0.5, 0.5], ["Ir", "2h", 0.5, 0.5, 0.3352], ["Ir", "4i", 0, 0.5, 0.1724], ["Pd", "1a", 0, 0, 0]], "relaxed_in": "r²SCAN", "starting_structure": "a calculated one from the Alexandria database"}, "values": {"sites": null}, "ground_state": {"method": "r²SCAN", "program": "dft", "energy_above_hull_meV_per_atom": 26, "magnetic_order": "none"}, "notes_on_the_results": {"notes": ["The gradients are for atoms at rest. Vzz is the tensor's principal value of largest size, in 10²¹ V/m², and η its asymmetry. C_Q is the size of eQVzz/h, for ¹⁹¹Ir, which has spin 3/2 and Q = +816 mb (Stone, IAEA, INDC(NDS)-0833, 2021). A site's number counts its element's sites in the structure's order. None is given as a value, since a gradient at Ir didn't settle.", "The gradient at Ir1 didn't settle, since its Vzz of about +0.60 changes by 0.78 on a coarser mesh of k-points.", "At Ir2, Vzz = −2.44 at right angles to c and η = 0.89, so ¹⁹¹Ir has C_Q = 48.1 MHz and its NQR line at 27.1 MHz. A coarser mesh of k-points changes it by 13%.", "At Ir3, Vzz = −3.03 along c and η = 0, so ¹⁹¹Ir has C_Q = 59.7 MHz and its NQR line at 29.9 MHz.", "At Ir4, Vzz = −1.29 at right angles to c and η = 0.75, so ¹⁹¹Ir has C_Q = 25.5 MHz and its NQR line at 13.9 MHz. A coarser mesh of k-points changes it by 16%.", "By Löwdin's projections, Ir2's d orbitals hold 7.89 electrons, and dxy + dx²−y² − (dxz + dyz)/2 − dz² is +0.03, with z along the axis of Vzz; Ir3's d orbitals hold 7.86 electrons, and dxy + dx²−y² − (dxz + dyz)/2 − dz² is −0.01, with z along the axis of Vzz; Ir4's d orbitals hold 7.87 electrons, and dxy + dx²−y² − (dxz + dyz)/2 − dz² is +0.01, with z along the axis of Vzz. These counts move charge from anions to cations, so they compare only between sites with like neighbours, and to about 0.03 electron. A positive imbalance makes Vzz more positive, but uneven p orbitals, which aren't counted, often outweigh it.", "Vzz at other sites: W −0.10, Pd +1.54. Vzz at W and Pd is unsure, since it changes much with the k-points.", "At another element's site that isn't called unsure, a coarser mesh of k-points may change the gradient by up to a quarter, or by 0.04 × 10²¹ V/m² where it is small."]}, "run_times": {"this_property": ["r²SCAN single point with electric field gradients (12 atoms, 1,152 k-points, 800 eV cutoff): 51 s on 16 vCPUs (AMD EPYC).", "r²SCAN single point with electric field gradients (12 atoms, 486 k-points, 800 eV cutoff): 2.3 min on 4 vCPUs (AMD EPYC).", "r²SCAN single point (12 atoms, 486 k-points): 34 s on 4 vCPUs (AMD EPYC).", "Together these used 25 vCPU-minutes."]}}